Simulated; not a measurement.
{"formula": "MgZr4Pd", "space_group": "P4/mmm", "property": "plasma frequency and Fermi velocity", "method": {"name": "r²SCAN", "program": "The DFT code and BoltzTraP2 26.3.1", "known_error": "In our tests on 28 metals, its plasma frequencies missed the measured ones by 13% in the median and were mostly too high, most of all in the magnets Fe and FeSn, at 1.7 and 2.6 times the measured."}, "notes": ["BoltzTraP2 interpolated the bands from 1012 irreducible k-points. The sums over the Fermi surface are at 300 K, without spin–orbit coupling. The plasma frequency is Drude's, unscreened. All electrons are taken to have one mean free path λ, which isn't calculated. Correlations that make electrons heavier are left out."], "structure": {"cell": {"a": 3.304, "c": 11.851}, "sites": [["Mg", "1a", 0, 0, 0], ["Zr", "2g", 0, 0, 0.3543], ["Zr", "2h", 0.5, 0.5, 0.1798], ["Pd", "1d", 0.5, 0.5, 0.5]], "relaxed_in": "r²SCAN", "starting_structure": "a calculated one from the Alexandria database"}, "values": {"plasma_frequency_eV": 3.21, "rms_fermi_velocity_1e5_m_per_s": 3.29, "resistivity_times_mean_free_path_1e-16_ohm_m2": 17.0, "lowest_plasma_frequency_eV": 2.59, "highest_plasma_frequency_eV": 3.48, "resistivity_times_mean_free_path_along_best_axis_1e-16_ohm_m2": 14.1, "resistivity_times_mean_free_path_along_worst_axis_1e-16_ohm_m2": 29.0}, "ground_state": {"method": "r²SCAN", "program": "dft", "energy_above_hull_meV_per_atom": 24, "magnetic_order": "none"}, "notes_on_the_results": {"notes": ["The plasma frequency is 3.48 eV in the ab plane and 2.59 along c, with a root mean square of 3.21. On their own k-mesh, these sums have 0.78 states per eV and atom at the Fermi level.", "The resistivity times λ is 14.1 × 10⁻¹⁶ Ω m² in the ab plane and 29.0 along c, with a harmonic mean of 17.0."]}, "run_times": {"this_property": ["r²SCAN single point with band energies, 2 runs (6 atoms, 324 k-points): 7 s (bands at 72 k-points) and 7 s (bands at 164 k-points) on 4 vCPUs (AMD EPYC).", "r²SCAN single point with band energies, 5 runs (6 atoms, 324 k-points): from 5 s to 17 s (both of those: bands at 320 k-points) on 16 vCPUs, summing to 53 s.", "BoltzTraP2, band interpolation and Boltzmann transport, 4 runs (6 atoms): from 3 s (5 bands, 72 irreducible k-points) to 11 s (6 bands, 1,012 irreducible k-points) on 4 vCPUs (AMD EPYC), summing to 23 s.", "Together these used 17 vCPU-minutes."]}}